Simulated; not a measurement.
{"formula": "RbK3Th2Te6", "space_group": "C2/m", "property": "orbital make-up of the electronic states", "method": {"name": "r²SCAN+rVV10, with Löwdin's projections of the states", "program": "our DFT code", "known_error": "In our tests on 61 crystals, our DFT code and VASP agreed within 0.05 eV on a centre and 1 point on a share nine times in ten, but another choice of orbitals often changes a share by 10 to 60% of itself, and typically moves a centre by 0.1 eV, or by 0.3 for an early metal's d and 0.7 for a metal's p."}, "notes": ["Our DFT code projects the states on free atoms' orbitals, made orthogonal by Löwdin's method, and our own script averages over energy, so counts and shares are approximate.", "A shell's centre is the mean energy of the middle 80% of its filled states, over all its element's atoms, and its marks are the means around their 10% and 90% points. Its count includes its share of the bonds, so a formally empty shell has one too.", "Energies are from the valence-band top, and states are counted down to −12 eV, or −17 for Rb 4p, K 3p, Th 6d, Te 5s and Te 5p. A shell may have gaps between its marks, so its centre is a mean and needn't be a level. Weight in a distant band can pull a mark far out, and the centre too.", "The shares of the highest filled and the lowest empty state are means over any states that are degenerate with them. Those within 0.3 eV can differ, since a flatter band nearby can outweigh that state.", "In reality the 5f states of Th are much changed by spin–orbit coupling and by correlation, which are left out, so their figures are only a rough guide.", "The rest of the states lies in shells that aren't named, such as most elements' outer s, or in no orbital, as between the atoms. Most metals' empty p shells aren't projected on, so their neighbours' counts and shares take in part of that weight.", "The d shell of Th is wide enough to take in part of the neighbours' states, so its weight in the filled states can be too high.", "The f shell of Th is empty in the free atom, so its count is mixed in from other states, and its weight in the filled states depends much on the projection.", "r²SCAN puts the empty f levels of Th too low, so their share of the lowest empty states can be too high.", "These states are calculated without spin–orbit coupling, which would split Rb 4p, Te 5p, Th 5f and Th 6d.", "The remaining notes are on the crystal's structure and ground state.", "The gap in r²SCAN+rVV10 is typically 20 to 30% too narrow, by our tests.", "With spin–orbit coupling a gap in r²SCAN+rVV10 is usually too narrow, so it needn't be nearer the real one than the gap without."], "values": {"filled_shells": {"Rb 4p": {"electrons_per_atom": 6.0, "centre_eV": -10.38, "lower_mark_eV": -10.6, "upper_mark_eV": -9.6}, "K 3p": {"electrons_per_atom": 6.0, "centre_eV": -13.7, "lower_mark_eV": -14.0, "upper_mark_eV": -13.1}, "Th 6d": {"electrons_per_atom": 2.4, "centre_eV": null, "lower_mark_eV": null, "upper_mark_eV": -0.9}, "Th 5f": {"electrons_per_atom": 0.6, "centre_eV": -0.96, "lower_mark_eV": -3.2, "upper_mark_eV": -0.4}, "Te 5s": {"electrons_per_atom": 1.7, "centre_eV": -9.84, "lower_mark_eV": -10.5, "upper_mark_eV": -9.1}, "Te 5p": {"electrons_per_atom": 4.8, "centre_eV": -1.39, "lower_mark_eV": -2.6, "upper_mark_eV": -0.5}}, "shares_within_0.3_eV_of_the_valence_band_top_percent": {"Te 5p": 86, "Th 6d": 7, "Th 5f": 5, "the rest": 2}, "shares_within_0.3_eV_of_the_conduction_band_bottom_percent": {"Th 6d": 68, "Th 5f": 10, "Te 5p": 8, "Te 5s": 1, "the rest": 13}, "shares_of_the_highest_filled_state_percent": {"Te 5p": 84, "Th 6d": 10, "Th 5f": 5, "the rest": 1}, "shares_of_the_lowest_empty_state_percent": {"Th 6d": 73, "Te 5p": 7, "Th 5f": 4, "Te 5s": 1, "the rest": 17}}, "structure": {"cell": {"a": 21.032, "b": 4.664, "c": 9.963, "beta": 104.04}, "sites": [["Rb", "2a", 0, 0, 0], ["K", "2c", 0, 0, 0.5], ["K", "4i", 0.3457, 0, 0.1666], ["Th", "4i", 0.3352, 0, 0.6679], ["Te", "4i", 0.177, 0, 0.1266], ["Te", "4i", 0.1761, 0, 0.5605], ["Te", "4i", 0.4808, 0, 0.7304]], "relaxed_in": "r²SCAN+rVV10", "starting_structure": "a calculated one from the Alexandria database"}, "ground_state": {"method": "r²SCAN+rVV10", "program": "our DFT code", "energy_above_hull_meV_per_atom": 42, "magnetic_order": "none"}, "notes_on_the_results": {"notes": ["Part of Th 6d lies far down, among the s bands, which pull its lower mark down to −8.7 eV, and can pull its centre too, which comes out at −2.49 eV, so neither is given as a value.", "The highest energy at which Rb 4p holds most of the states is −10.32 eV, with no empty range between that and the next filled states. The highest energy at which K 3p holds most of the states is −13.07 eV, and the next band begins 2.30 eV above that."]}, "run_times": {"this_property": ["Our DFT code, r²SCAN+rVV10 single point with density of states (12 atoms, 108 k-points, 864-point k-mesh for the density of states): 2.2 min on 16 vCPUs (Intel Xeon)."]}}